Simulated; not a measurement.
{"fragment": "CH", "formula": "CH", "face": "ZrSi₂(021)", "about": "Part of a network of reactions for the thermal atomic layer deposition of ZrSi2 on itself. The slab was cut from the crystal at rev-vdW-DF2's lattice (a = 3.698, b = 14.789, c = 3.674 Å), and is 8.9 Å thick, with its lowest 56% of atoms held and Si outermost. In rev-vdW-DF2 it had the lowest surface energy, by only 2.8%, of 36 endings of 9 low-index faces that aren't polar, each in its smallest cell, at chemical potentials midway between those of the film's equilibria with its two neighbouring solids. In rev-vdW-DF2's tests of this slab with Cl, CO and an adatom, a finer k-mesh than the energies' moved an energy of adsorption by up to 0.02 eV (1.3%), a wider cell (where the site was the same) by 0.03 eV (2.3%), and more held layers by 0.10 eV (7.1%), where the percentages are of those energies' mean size. By rev-vdW-DF2's static energies this ending would take up more Si even at the film's Si-poor limit, so a lone fragment here binds to a face that would probably be partly covered.", "method": "Plane-wave PAW DFT. rev-vdW-DF2 made the structures and vibrations, from starts that learned potentials proposed, and r²SCAN+rVV10, optB88-vdW and RPBE are single points on those structures. optB88-vdW is close kin to rev-vdW-DF2, so their agreement shows little, and RPBE has no dispersion, so it binds large fragments too weakly. A star marks what is adsorbed. Each fragment is alone in its cell on a clean face, where a film that grows is crowded and rough. Energies are electronic, with no zero-point energy unless they say so. The slab is Zr18Si36, with its lowest 30 atoms held, in a cell of 0.92 nm² by 25 Å, with a dipole correction. Its k-mesh is 2×2 shifted for structures and 3×3 for energies, which are extrapolated from a Gaussian smearing of 0.2 eV. Each energy had a search for lower electronic states. rev-vdW-DF2's also tested for a magnet, and the other methods have spin only where it found one. Free molecules and solids were relaxed in rev-vdW-DF2 too, in cells and meshes of their own, and each method has one cutoff for them and the slab. Atoms count as bonded within 1.22 times the sum of their covalent radii plus 0.1 Å, and hollows of different stacking aren't told apart. Wavenumbers are with the slab held still, so by the reduced mass the stretch of a bond to one of its atoms is too low, by up to about half where that atom is much the lighter.", "search": "The learned potential PET-MAD relaxed 32 starts, which were made by docking it at random sites. It then tried 16 changes to the lowest. Another learned potential relaxed 48 more starts. DFT relaxed 2 of the proposed structures.", "known_errors": ["Against 9 binding energies of H, O and small molecules on Ru, Rh and Ir, derived from measurements, the mean absolute error was 0.33 eV (29% of the mean size) in rev-vdW-DF2, 0.49 (43%) in r²SCAN+rVV10, 0.33 (29%) in optB88-vdW and 0.29 (25%) in RPBE. In rev-vdW-DF2, all of them were too strong. RPBE's error is mostly that of NH₃ and two alkanes, which it binds too weakly or not at all. In rev-vdW-DF2, 7 differences between them of over 0.2 eV (0.61 on average) were 25% off, and 100% had the right sign. So rev-vdW-DF2 missed our pass mark (0.2 eV and 25%, with differences under 50% off and 85% right in sign). Trends between faces are barely tested. No measured case had a halogen, a precursor or a large ligand, or was on Mo or a compound.", "A random 75 early fragments were searched again, about three times as hard and from another seed. In rev-vdW-DF2 that found a state over 0.1 eV lower (3% of a mean formation energy) in 6 of them, by at most 0.8 eV. The larger ones among them had had about 50 to 65 starts on PET-MAD, where later ones have 112."], "formation_energy_eV": {"reaction": "CH4(g) → CH* + 1.5 H2(g)", "rev-vdW-DF2": 0.69, "r²SCAN+rVV10": 0.73, "optB88-vdW": 0.7, "RPBE": 1.05, "range": "0.36 eV, 45% of their mean size (0.04 eV without RPBE)", "signs": "agree"}, "in_rev-vdW-DF2": {"bonded": "C to 2 Si and 2 Zr", "bonds_to_the_slab_Å": {"C1–Si(s)": [1.88, 1.92], "C1–Zr(s)": [2.51, 2.51]}, "own_bonds_Å": {"C1–H2": 1.1}, "bader_charge_e": -1.77, "bader_charges_e": {"C1": -1.84, "H2": 0.07}, "work_function_eV": {"clean": 4.95, "with_it": 4.65}, "d_band_centre_of_the_bonded_atoms_when_clean_eV": 1.29, "largest_move_of_a_slab_atom_Å": 0.13, "wavenumbers_cm-1": "250 431 626 648 915 2968", "poses_and_their_eV_above_it_on_the_structures_mesh": [["C to 2 Si and 2 Zr", 0.0], ["C to 2 Si and 2 Zr", 0.11]], "structure_Å": "C1 0.00 0.00 0.34; H2 -0.09 0.06 1.44; Zr(s) -0.82 -1.72 -1.30; Zr(s) 1.28 1.41 -1.30; Si(s) -1.44 0.97 -0.40; Si(s) 1.58 -1.06 0.05"}, "run_times": ["a search for a fragment's poses with the learned potential PET-MAD (56 atoms): 73 s on 16 vCPUs (Intel Xeon).", "relaxations with a learned potential, and not DFT (56 atoms): 4 s on one shared H100.", "rev-vdW-DF2 relaxation of a slab, 3 runs (54 to 56 atoms): 18 to 69 s each on 16 vCPUs (AMD EPYC, Intel Xeon).", "rev-vdW-DF2 single point on a slab, with a search for lower electronic states, 3 runs (54 to 56 atoms): 11 to 179 s each on 16 vCPUs (AMD EPYC, Intel Xeon).", "r²SCAN+rVV10 single point on a slab, with a search for lower electronic states, 2 runs (54 to 56 atoms): 95 to 105 s each on 16 vCPUs (AMD EPYC, Intel Xeon).", "optB88-vdW single point on a slab, with a search for lower electronic states, 2 runs (54 to 56 atoms): 42 to 50 s each on 16 vCPUs (Intel Xeon).", "RPBE single point on a slab, with a search for lower electronic states, 2 runs (54 to 56 atoms): 16 to 51 s each on 16 vCPUs (AMD EPYC, Intel Xeon).", "rev-vdW-DF2 force constants of an adsorbate by finite differences in the DFT code (56 atoms): 213 s on 16 vCPUs (Intel Xeon)."]}